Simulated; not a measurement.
{"formula": "AgZn2MnS4", "space_group": "I-42m", "property": "Bader charges", "method": {"name": "r²SCAN, with Bader's analysis of the density", "program": "our DFT code", "known_error": "In our tests on over 100 crystals, our DFT code's and VASP's mean charges of an element differed by 0.01 e in the median, and by about 0.3 e at most, in perchlorates, where our DFT code's match a calculation with all the electrons."}, "notes": ["A Bader charge is not an oxidation state: in a salt it's usually smaller, and in an alloy it also counts how the atoms share the space.", "Our own script averages the atoms' charges, and gives any maximum of the density on a bond between two like atoms of a non-metal or metalloid to those atoms.", "Electrons between the atoms, as in an electride, count as an atom's unless the density has a maximum there.", "The remaining notes are on the crystal's structure and ground state.", "Without a U, r²SCAN can turn an insulating sulfide or selenide with moments into a metal, as r²SCAN did GaV₄S₈ in our tests, though most such metals had no gap in HSE06 either.", "r²SCAN can give a metal moments that are too large, or that the real one lacks, and can choose the wrong order."], "caution": "The crystal's structure or ground state is in some doubt; see the notes after the results.", "structure": {"cell": {"a": 5.388, "c": 11.333}, "sites": [["Ag", "2a", 0, 0, 0], ["Zn", "4d", 0, 0.5, 0.25], ["Mn", "2b", 0, 0, 0.5], ["S", "8i", 0.2362, 0.2362, 0.3683]], "relaxed_in": "r²SCAN", "starting_structure": "a calculated one from the Alexandria database"}, "values": {"mean_charges_e": {"Ag": 0.46, "Zn": 0.96, "Mn": 1.26, "S": -0.91}, "mean_basin_volumes_Å3": {"Ag": 21.0, "Zn": 13.1, "Mn": 13.1, "S": 26.1}}, "ground_state": {"method": "r²SCAN", "program": "our DFT code", "energy_above_hull_meV_per_atom": 65, "magnetic_order": "ferromagnetic"}, "notes_on_the_results": {"notes": ["The remaining notes are on the crystal's structure and ground state.", "The Mn ions lie on a symmetry axis and, by a rough count from the net moment, may have their d level partly filled. Uniform strains that split it led to no clearly lower state, but no run started from a Jahn–Teller distortion that alternates from ion to ion. So r²SCAN could have missed a gap that needs such a distortion, or an order of the orbitals or charges."]}, "run_times": {"this_property": ["Our DFT code, r²SCAN single point with Bader charges (8 atoms, 600 k-points, spin-polarised): 66 s on 4 vCPUs (AMD EPYC)."]}}